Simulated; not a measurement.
{"formula": "CsRbSn2Sb2", "space_group": "P3m1", "property": "orbital make-up of the electronic states", "method": {"name": "r²SCAN+rVV10, with Löwdin's projections of the states", "program": "our DFT code", "known_error": "In our tests on 61 crystals, our DFT code and VASP agreed within 0.05 eV on a centre and 1 point on a share nine times in ten, but another choice of orbitals often changes a share by 10 to 60% of itself, and typically moves a centre by 0.1 eV, or by 0.3 for an early metal's d and 0.7 for a metal's p."}, "notes": ["Our DFT code projects the states on free atoms' orbitals, made orthogonal by Löwdin's method, and our own script averages over energy, so counts and shares are approximate.", "A shell's centre is the mean energy of the middle 80% of its filled states, over all its element's atoms, and its marks are the means around their 10% and 90% points. Its count includes its share of the bonds, so a formally empty shell has one too.", "Energies are from the valence-band top, and states are counted down to −17 eV. A shell may have gaps between its marks, so its centre is a mean and needn't be a level. Weight in a distant band can pull a mark far out, and the centre too.", "The shares of the highest filled and the lowest empty state are means over any states that are degenerate with them. Those within 0.3 eV can differ, since a flatter band nearby can outweigh that state.", "The rest of the states lies in shells that aren't named, such as most elements' outer s, or in no orbital, as between the atoms. Most metals' empty p shells aren't projected on, so their neighbours' counts and shares take in part of that weight.", "The empty d shell of Cs isn't projected on, so the other atoms' shares take in part of that weight.", "These states are calculated without spin–orbit coupling, which would split Cs 5p, Rb 4p, Sb 5p and Sn 5p.", "The remaining notes are on the crystal's structure and ground state.", "With spin–orbit coupling a gap in r²SCAN+rVV10 is usually too narrow, so it needn't be nearer the real one than the gap without."], "caution": "The crystal's structure or ground state is in some doubt; see the notes after the results.", "structure": {"cell": {"a": 4.442, "c": 13.849}, "sites": [["Cs", "1a", 0, 0, 0], ["Rb", "1b", "1/3", "2/3", 0.5002], ["Sn", "1c", "2/3", "1/3", 0.2127], ["Sn", "1c", "2/3", "1/3", 0.6992], ["Sb", "1a", 0, 0, 0.3134], ["Sb", "1b", "1/3", "2/3", 0.7999]], "relaxed_in": "r²SCAN+rVV10", "starting_structure": "a calculated one from the Open Quantum Materials Database"}, "values": {"filled_shells": {"Cs 5p": {"electrons_per_atom": 5.9, "centre_eV": -10.08, "lower_mark_eV": -10.6, "upper_mark_eV": -9.6}, "Rb 4p": {"electrons_per_atom": 6.0, "centre_eV": -12.46, "lower_mark_eV": -12.6, "upper_mark_eV": -12.4}, "Sn 5s": {"electrons_per_atom": 1.6, "centre_eV": -6.96, "lower_mark_eV": -10.3, "upper_mark_eV": -3.0}, "Sn 5p": {"electrons_per_atom": 2.6, "centre_eV": -2.57, "lower_mark_eV": null, "upper_mark_eV": -1.0}, "Sb 5s": {"electrons_per_atom": 1.7, "centre_eV": -9.21, "lower_mark_eV": -10.8, "upper_mark_eV": -5.5}, "Sb 5p": {"electrons_per_atom": 3.7, "centre_eV": -2.49, "lower_mark_eV": -6.2, "upper_mark_eV": -1.0}}, "shares_within_0.3_eV_of_the_valence_band_top_percent": {"Sb 5p": 52, "Sn 5p": 27, "Sn 5s": 9, "Sb 5s": 1, "the rest": 11}, "shares_within_0.3_eV_of_the_conduction_band_bottom_percent": {"Sn 5p": 36, "Sb 5p": 17, "Sb 5s": 12, "Sn 5s": 10, "the rest": 26}, "shares_of_the_highest_filled_state_percent": {"Sb 5p": 61, "Sn 5p": 18, "Sn 5s": 15, "the rest": 7}, "shares_of_the_lowest_empty_state_percent": {"Sn 5p": 45, "Sb 5s": 23, "Sn 5s": 8, "Sb 5p": 1, "the rest": 23}}, "ground_state": {"method": "r²SCAN+rVV10", "program": "our DFT code", "energy_above_hull_meV_per_atom": 0, "magnetic_order": "none"}, "notes_on_the_results": {"notes": ["Part of Sn 5p lies far down, among the s bands, which pull its lower mark down to −7.9 eV, so that isn't given as a value.", "The highest energy at which Cs 5p holds most of the states is −9.74 eV, with no empty range between that and the next filled states. The highest energy at which Rb 4p holds most of the states is −12.29 eV, and the next band begins 1.00 eV above that.", "The remaining notes are on the crystal's structure and ground state.", "In r²SCAN+rVV10, a gap as narrow as this crystal's is often half the real one, or less."]}, "run_times": {"this_property": ["Our DFT code, r²SCAN+rVV10 single point with density of states (6 atoms, 192 k-points, 900-point k-mesh for the density of states): 55 s on 16 vCPUs (Intel Xeon)."]}}